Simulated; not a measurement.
{"formula": "MgAg4Ga3", "space_group": "C2/m", "property": "relaxed structure and formation energy", "method": {"name": "r²SCAN", "program": "dft", "known_error": "On alloys and other crystals with few anions or none in our tests, it missed measured formation enthalpies by 0.05 eV per atom and volumes by 1.5% on average. Its competing phases and elements may have used any of our builds. Put on one zero, their energies agreed within 0.13 meV per atom in nine of ten, but about one magnetic run in fifty ended in another state."}, "notes": ["The hull is built from a list of measured and predicted phases of these elements, in the same method. Most of those were relaxed by a learned potential and then loosely by DFT, which in a few left the potential's cell as it was.", "In our tests the cohesive energies of 22 transition metals missed by 0.4 eV per atom on average, and a compound carries its elements' errors in proportion.", "The states at the Fermi level are averaged over about 0.1 eV.", "A label such as Ag1 counts that element's sites, in the structure's order.", "The formation energy is relative to hcp Mg, fcc Ag and α-Ga.", "Our list of phases has no other structure of this formula, so none was compared."], "structure": {"cell": {"a": 16.711, "b": 4.112, "c": 4.125, "beta": 103.91}, "sites": [["Mg", "2a", 0, 0, 0], ["Ag", "4i", 0.1264, 0, 0.6238], ["Ag", "4i", 0.3735, 0, 0.8758], ["Ga", "2d", 0, 0.5, 0.5], ["Ga", "4i", 0.2495, 0, 0.2497]], "relaxed_in": "r²SCAN", "before_relaxation": {"source": "a calculated one from the Alexandria database", "space_group": "C2/m", "cell": {"a": 15.865, "b": 4.3, "c": 4.32, "beta": 104.11}, "sites": [["Mg", "2a", 0, 0, 0], ["Ag", "4i", 0.1263, 0, 0.6197], ["Ag", "4i", 0.3737, 0, 0.8776], ["Ga", "2d", 0, 0.5, 0.5], ["Ga", "4i", 0.2502, 0, 0.2473]]}}, "values": {"formation_energy_eV_per_atom": -0.008, "energy_above_hull_meV_per_atom": 61, "cohesive_energy_eV_per_atom": 2.72, "band_gap_eV": 0.0, "states_at_fermi_level_per_eV_per_atom": 0.28, "unenhanced_sommerfeld_coefficient_mJ_per_K2_per_mol_of_atoms": 0.66, "density_g_per_cm3": 8.03, "volume_Å3_per_atom": 17.2, "magnetic_order": "none", "dimensions_of_bonding": 3, "is_polar": false, "nearest_neighbours_Å": {"Ag–Ga": 2.85, "Mg–Ag": 2.9}, "neighbours": {"Mg": "8 Ag (4 at 2.90 and 4 at 2.91 Å) and 4 Ga at 2.91 Å [cuboctahedron]", "Ag1": "6 Ga at 2.85 to 2.90 Å, 2 Mg at 2.91 Å and 4 Ag at 2.91 Å [cuboctahedron]", "Ag2": "6 Ga at 2.86 to 2.91 Å, 2 Mg at 2.90 Å and 4 Ag at 2.91 Å [cuboctahedron]", "Ga1": "8 Ag (4 at 2.90 and 4 at 2.91 Å) and 4 Mg at 2.91 Å [cuboctahedron]", "Ga2": "8 Ag at 2.85 to 2.90 Å and 4 Ga at 2.91 Å [cuboctahedron]"}, "lowest_mixture_of_other_formulas": [{"formula": "Ag7Ga2", "space_group": "P-62m", "share_of_atoms": 0.534, "formation_energy_eV_per_atom": -0.014, "structure_is_by_analogy": true}, {"formula": "Mg2Ga5", "space_group": "I4/mmm", "share_of_atoms": 0.339, "formation_energy_eV_per_atom": -0.137, "structure_is_from": "the Materials Project"}, {"formula": "Mg2Ag6Ga", "space_group": "P4_2/mnm", "share_of_atoms": 0.127, "formation_energy_eV_per_atom": -0.114, "structure_is_from": "Alexandria"}], "energy_above_that_mixture_meV_per_atom": 61}, "notes_on_the_results": {"notes": ["DFT reaches this structure both by itself and after a learned potential has taken the relaxation's first steps. No distortion of lower symmetry was looked for, except any that an order of spins or orbitals brings, so the crystal may be unstable against one.", "The crystal's structure is within 0.1 Å of space group I4/mmm.", "No lower state came from starting with parallel spins."]}, "run_times": {"relaxation_and_ground_state": ["The learned potential PET-MAD, first guess at the structure, which DFT may not use (8 atoms): 14 s on 4 vCPUs (Intel Xeon).", "r²SCAN single point, 5 runs (8 atoms): from 12 s (64 k-points, spin-polarised) to 18 s (243 k-points, spin-polarised, light settings) on 4 vCPUs, summing to 69 s.", "r²SCAN single point (8 atoms, 720 k-points): 9 s on 16 vCPUs (AMD EPYC).", "r²SCAN relaxation, 5 runs (8 atoms): from 8 s (320 k-points, 2 steps) to 28 s (720 k-points, 6 steps) on 16 vCPUs, summing to 88 s.", "r²SCAN relaxation, 2 runs (8 atoms): 18 s (120 k-points, 7 steps) and 22 s (100 k-points, 13 steps) on 4 vCPUs (AMD EPYC).", "r²SCAN single point with band energies (8 atoms, 320 k-points, bands at 432 k-points): 12 s on 16 vCPUs (AMD EPYC).", "Together these used 37 vCPU-minutes."]}}